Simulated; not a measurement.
{"formula": "Y2O3", "space_group": "Pnma", "property": "dielectric response", "method": {"name": "r²SCAN perturbation theory, at 0 K", "program": "dft", "known_error": "In our tests against measurements, in r²SCAN, electronic permittivities of main-group and closed-shell compounds were typically 4% too high (65 crystals), and static ones from 20 to 40 were 16% off (20, mostly measured at room temperature)."}, "notes": ["The indices and the reflectance, at normal incidence, hold well below the gap and above the vibrations, and the polarisability is by Clausius and Mossotti's relation. A single permittivity is a mean over directions, and the single index and the reflectance follow from the mean electronic permittivity. The principal indices are listed lowest first, and the birefringence is their spread.", "Tensors have x along a and y in the plane of a and b, and a Born tensor is that of the atom at its site's listed position, with a row for each direction of the field. An element's sites are numbered in the structure's order.", "The listed frequencies are harmonic, at Γ and transverse, with each degenerate set given once. Stability away from Γ wasn't calculated.", "The remaining notes are on the crystal's structure and ground state.", "The gap in r²SCAN is typically 20 to 30% too narrow, by our tests."], "caution": "Some of these results are doubtful; see the notes after them.", "structure": {"cell": {"a": 5.975, "b": 3.315, "c": 12.926}, "sites": [["Y", "4c", 0.1822, 0.25, 0.198], ["Y", "4c", 0.2594, 0.25, 0.9492], ["O", "4c", 0.0255, 0.25, 0.3916], ["O", "4c", 0.1287, 0.25, 0.7806], ["O", "4c", 0.3614, 0.25, 0.5631]], "relaxed_in": "r²SCAN", "starting_structure": "a calculated one from the Materials Cloud three-dimensional crystals database, as copied in the data set Massive Atomic Diversity"}, "values": {"static_permittivity": 24.6, "electronic_permittivity": 4.39, "ionic_permittivity": 20.2, "refractive_index": 2.1, "principal_refractive_indices": [2.071, 2.087, 2.129], "birefringence": 0.059, "reflectance_below_the_gap": 0.125, "electronic_polarisability_Å3_per_formula_unit": 8.11, "static_permittivity_tensor": [[22.2, 0, 0], [0, 20.3, 0], [0, 0, 31.2]], "electronic_permittivity_tensor": [[4.29, 0, 0], [0, 4.53, 0], [0, 0, 4.36]], "born_charges_e": [{"site": "Y1", "mean": 3.84, "tensor": [[3.65, 0, -0.03], [0, 4.15, 0], [-0.07, 0, 3.71]]}, {"site": "Y2", "mean": 3.71, "tensor": [[3.65, 0, -0.09], [0, 3.78, 0], [-0.23, 0, 3.69]]}, {"site": "O1", "mean": -2.49, "tensor": [[-2.7, 0, -0.23], [0, -2.34, 0], [-0.38, 0, -2.43]]}, {"site": "O2", "mean": -2.53, "tensor": [[-2.38, 0, 0.19], [0, -2.82, 0], [0.26, 0, -2.38]]}, {"site": "O3", "mean": -2.53, "tensor": [[-2.22, 0, -0.07], [0, -2.77, 0], [-0.18, 0, -2.59]]}], "infrared_active_frequencies_cm-1": [99, 109, 122, 152, 165, 207, 237, 265, 284, 298, 305, 310, 315, 327, 329, 416, 428, 458, 548, 573, 588, 598], "permittivity_that_each_adds": [0.84, 1.57, 0.89, 5.94, 0.15, 0.35, 0.09, 2.84, 0.0, 0.48, 3.78, 0.07, 0.51, 0.5, 1.98, 0.01, 0.12, 0.0, 0.01, 0.0, 0.07, 0.0], "other_optical_frequencies_cm-1": [72, 78, 78, 87, 95, 127, 132, 159, 165, 166, 171, 231, 247, 259, 279, 290, 305, 307, 320, 327, 349, 357, 366, 368, 368, 413, 422, 423, 429, 437, 464, 495, 565, 568, 598], "highest_polar_longitudinal_frequency_cm-1": 637}, "measured": ["Measured on Y2O3 (Ia-3): electronic permittivity 3.64.", "Measured on Y2O3 (Ia-3): electronic permittivity 3.7 (square of refractive index).", "Measured on Y2O3 (Ia-3): highest zone-centre phonon 592 cm⁻¹ (powder, Raman).", "Measured on Y2O3 (Ia-3): refractive index 1.92 (at 589 nm).", "Measured on Y2O3 (cubic, Ia-3): refractive index 1.859 (ceramic, at 4000 nm).", "Measured on Y2O3 (cubic, Ia-3): static permittivity 15.", "Measured on Y2O3 (Ia-3): static permittivity 15 (approximate value).", "Measured on Y2O3 (Ia-3): static permittivity 15 (gate dielectric)."], "ground_state": {"method": "r²SCAN", "program": "dft", "energy_above_hull_meV_per_atom": 101, "magnetic_order": "none"}, "notes_on_the_results": {"notes": ["The k-mesh may be coarse for the vibrations. It wasn't refined further, since a small error in their forces would change the static permittivity by under 4%.", "Of the 20.2 that the ions add to the mean permittivity, 5.94 comes from the vibration at 152 cm⁻¹ (kinetic energy 75% O and 25% Y), 3.78 from that at 305 cm⁻¹ (83% O and 17% Y) and 2.84 from that at 265 cm⁻¹ (59% O and 41% Y). The lowest vibration that adds 0.1 or more is at 99 cm⁻¹ (78% Y and 22% O), and adds 0.84. The polar vibrations' mean frequency, weighted by what each adds and taken over inverse squares, is 174 cm⁻¹.", "The lowest optical vibration's kinetic energy is 89% Y and 11% O, and the highest one's 97% O.", "The structure's symmetry forbids piezoelectricity.", "The remaining notes are on the crystal's structure and ground state.", "The crystal lies 101 meV per atom above another structure of this formula, a measured one (COD 1513300) in space group Ia-3."]}, "run_times": {"this_property": ["r²SCAN DFPT Γ-point phonons, permittivity and Born charges with their ground state (20 atoms, 36 k-points, further k-points of its own for the field's response): 48 s on 16 vCPUs (AMD EPYC)."]}}